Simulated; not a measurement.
{"formula": "LaBiO4", "space_group": "C2/c", "property": "point defect", "of": {"defect": "interstitial H"}, "method": {"name": "r²SCAN supercell at one k-point, searched from several starting structures in PBEsol, corrected for its size, and set against HSE06's band edges", "program": "VASP 6.6.1, with our DFT code for the band edges and the permittivity, and pydefect 0.10.1 for the correction", "known_error": "This sort of defect wasn't checked systematically, but donors' levels deeper than 0.1 eV were 0.4 eV from measured ones on average, and anion vacancies' 0.6 eV; formation energies were 0.5 eV off for Schottky and Frenkel pairs, nearly all in halides, and a like calculation of neutral oxygen vacancies was 0.8 eV off."}, "notes": ["Charges from +1 to −1 were calculated, in a supercell of 60 atoms whose images lie 10.5 Å apart. There, at one mean-value k-point, away from Γ, VASP relaxed twelve defect structures with PBEsol, and then, with r²SCAN, the best at each charge that the defect held. A relaxation stops, often at its first step in the second functional, once it is predicted to gain under 4 meV more in the first or 8 meV in the second, and that gain is counted. One that runs out of steps may have up to 50 meV left. The size correction (after Kumagai and Oba) uses a static permittivity of 14 to 22 by axis.", "Only its likeliest places were calculated, so a lower one may have been missed. Only the nearest neighbours are listed, so longer bonds may be left out. In such a compound of Bi, HSE06's gap may be too wide as well as too narrow, and the levels' depths err with it. The edges' error also passes into the formation energies of charged states, and of those with a shallow or localised carrier.", "The remaining notes are on the crystal's structure and ground state.", "The gap in r²SCAN is typically 20 to 30% too narrow, by our tests."], "caution": "Some of these results are doubtful; see the notes after them.", "structure": {"cell": {"a": 7.433, "b": 11.575, "c": 5.333, "beta": 128.98}, "sites": [["La", "4e", 0, 0.139, 0.25], ["Bi", "4e", 0, 0.5952, 0.25], ["O", "8f", 0.159, 0.2882, 0.6624], ["O", "8f", 0.2306, 0.4706, 0.2215]], "relaxed_in": "r²SCAN", "starting_structure": "a calculated one from the Open Quantum Materials Database"}, "values": {"host_band_gap_eV": 2.45, "stable_charges": [1, -1], "further_charges_may_be_stable": true, "transition_levels": [{"charges": "+1/-1", "above_valence_band_eV": 2.27, "below_conduction_band_eV": 0.19}], "formation_energy_with_fermi_level_at_valence_band_top_eV": {"+1": -1.72, "-1": 2.81}, "formation_energy_with_fermi_level_in_mid_gap_eV": -0.49, "growth_for_these_energies": {"chemical_potentials_from_elements_at_0_K_eV": {"H": -1.65}, "in_equilibrium_with": ["solid BiO₂ from the Materials Project", "solid La₃BiO₇ from Alexandria", "solid La(OH)₃ from the Materials Project"]}}, "ground_state": {"method": "r²SCAN", "program": "our DFT code", "energy_above_hull_meV_per_atom": 18, "magnetic_order": "none"}, "notes_on_the_results": {"notes": ["Aligned by the mean electrostatic potential, HSE06's valence-band top lies 0.79 eV below r²SCAN's, and its conduction-band bottom 0.27 eV above r²SCAN's, whose gap is 1.40 eV with the supercell's settings. These values leave out spin–orbit coupling, which widens the ground state's gap by 0.03 eV. Unless it is said below, a deep level stays put while those edges move, so its depth changes by that edge's shift.", "The level (+1/−1) is where those two charges cross, but the charge 0 may be stable between them, since the search for a trapped electron found only one that has at most a quarter of its orbital on any one atom, and whose depth this method can't give. Such a carrier can still be a small polaron that one atom shares with its neighbours. By r²SCAN or r²SCAN+rVV10, with the self-interaction taken out, most that we examined had over two thirds of their orbital on seven atoms. The charge of −1 may not be stable at all, since the state at a charge of 0 may lie lower.", "At a charge of +1, it has 1 O at 1.08 Å. At a charge of −1, it has 1 O at 1.01 Å.", "By these energies the crystal can't form from O₂ at 1000 K and 1 bar (−1.10 eV for O), so the growth that needs the least of that gas is taken, whether or not it is the best. From H₂ gas at 1000 K and 1 bar, whatever else that would form, H⁺ costs −2.66 eV with the Fermi level at the valence-band top.", "These further numbers aren't settled. A state at a charge of 0 isn't counted, since a carrier might trap itself more deeply. If it is counted, then by r²SCAN's own states, at +1, 0 and −1, the metastable (+1/0) lies 0.13 eV below the conduction-band bottom. At a charge of 0 the search for a trapped electron found one that is bound by 0.33 eV, but only 23% of it lies on its leading atom. The distortion that traps the electron costs 0.86 eV, so that its light would peak at 1.26 eV.", "H is bonded at −1 as it is at +1, so it isn't a hydride there, and the two electrons are on the host.", "Steam and hydrogen's other gaseous compounds are counted only as solids at 0 K, so in a crystal that hydrogen reduces easily the true formation energy is higher. With the Fermi level less than 1.72 eV above the valence-band top its energy is below zero, so it would form until it had pushed the Fermi level back.", "The remaining notes are on the crystal's structure and ground state.", "The crystal lies 18 meV per atom above another structure of this formula, one from our own calculations in space group P2_1/c."]}, "run_times": {"this_property": ["Our DFT code, r²SCAN single point (12 atoms, 48 k-points): 10 s on 4 vCPUs (AMD EPYC).", "Our DFT code, HSE06 single point with band energies (12 atoms, 90 k-points, bands at 1 k-point): 98 s on 16 vCPUs (AMD EPYC).", "Our DFT code, r²SCAN single point with band energies (12 atoms, 128 k-points, bands at 4 k-points): 13 s on 4 vCPUs (AMD EPYC).", "Our DFT code, r²SCAN DFPT Γ-point phonons, permittivity and Born charges with their ground state (12 atoms, 90 k-points, further k-points of its own for the field's response): 91 s on 16 vCPUs (AMD EPYC).", "pydefect, finite-size charge corrections, 18 runs: 2 to 5 s each on 4 vCPUs, summing to 55 s.", "Its runs, timed or not, include those on the perfect crystal, and any on an element, but not those behind its hull of competing phases."]}}